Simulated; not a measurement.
{"formula": "Ag2HfS3", "space_group": "Cmce", "property": "orbital make-up of the electronic states", "method": {"name": "r²SCAN, with Löwdin's projections of the states", "program": "our DFT code", "known_error": "In our tests on 61 crystals, our DFT code and VASP agreed within 0.05 eV on a centre and 1 point on a share nine times in ten, but another choice of orbitals often changes a share by 10 to 60% of itself, and typically moves a centre by 0.1 eV, or by 0.3 for an early metal's d and 0.7 for a metal's p."}, "notes": ["Our DFT code projects the states on free atoms' orbitals, made orthogonal by Löwdin's method, and our own script averages over energy, so counts and shares are approximate.", "A shell's centre is the mean energy of the middle 80% of its filled states, over all its element's atoms, and its marks are the means around their 10% and 90% points. Its count includes its share of the bonds, so a formally empty shell has one too.", "Energies are from the valence-band top, and states are counted down to −12 eV, or −17 for Hf 5d and S 3p. A shell may have gaps between its marks, so its centre is a mean and needn't be a level. Weight in a distant band can pull a mark far out, and the centre too.", "The shares of the highest filled and the lowest empty state are means over any states that are degenerate with them. Those within 0.3 eV can differ, since a flatter band nearby can outweigh that state.", "The rest of the states lies in shells that aren't named, such as most elements' outer s, or in no orbital, as between the atoms. Most metals' empty p shells aren't projected on, so their neighbours' counts and shares take in part of that weight.", "These states are calculated without spin–orbit coupling, which would split Hf 5d.", "The remaining notes are on the crystal's structure and ground state.", "r²SCAN puts Cu's and Ag's filled d levels too high, so such a compound's gap is typically 0.6 to 1.1 eV too narrow, and can close."], "values": {"filled_shells": {"Ag 4d": {"electrons_per_atom": 9.8, "centre_eV": -3.54, "lower_mark_eV": -4.8, "upper_mark_eV": -1.7}, "Hf 5d": {"electrons_per_atom": 2.6, "centre_eV": null, "lower_mark_eV": null, "upper_mark_eV": -1.3}, "S 3p": {"electrons_per_atom": 4.8, "centre_eV": -3.13, "lower_mark_eV": -5.2, "upper_mark_eV": -0.8}}, "shares_within_0.3_eV_of_the_valence_band_top_percent": {"S 3p": 67, "Ag 4d": 24, "Hf 5d": 5, "the rest": 4}, "shares_within_0.3_eV_of_the_conduction_band_bottom_percent": {"Hf 5d": 65, "S 3p": 11, "Ag 4d": 2, "the rest": 23}, "shares_of_the_highest_filled_state_percent": {"S 3p": 69, "Ag 4d": 25, "Hf 5d": 5, "the rest": 2}, "shares_of_the_lowest_empty_state_percent": {"Hf 5d": 73, "S 3p": 8, "Ag 4d": 1, "the rest": 18}}, "structure": {"cell": {"a": 11.469, "b": 6.66, "c": 12.773}, "sites": [["Ag", "8e", 0.25, 0.1003, 0.25], ["Ag", "8f", 0, 0.0245, 0.1842], ["Hf", "8d", 0.337, 0, 0], ["S", "8f", 0, 0.1137, 0.623], ["S", "16g", 0.174, 0.1727, 0.8962]], "relaxed_in": "r²SCAN", "starting_structure": "a measured one from the Crystallography Open Database"}, "ground_state": {"method": "r²SCAN", "program": "our DFT code", "energy_above_hull_meV_per_atom": 7, "magnetic_order": "none"}, "notes_on_the_results": {"notes": ["Part of Hf 5d lies far down, among the s bands, which pull its lower mark down to −11.7 eV, and can pull its centre too, which comes out at −4.18 eV, so neither is given as a value."]}, "run_times": {"this_property": ["Our DFT code, r²SCAN single point with density of states (24 atoms, 75 k-points, 500-point k-mesh for the density of states): 63 s on 16 vCPUs (AMD EPYC)."]}}